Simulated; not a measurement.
{"formula": "MnCrGeO6", "space_group": "P4_2nm", "property": "orbital make-up of the electronic states", "method": {"name": "r²SCAN+U (U = 1.7 eV on Mn and 1 eV on Cr), with Löwdin's projections of the states", "program": "our DFT code", "known_error": "In our tests on eleven compounds of Cr to Ni, VASP's U, which acts on other orbitals than our DFT code's, gave the d states 1 to 9 points more of the valence edge, in one made the lowest empty state another band's, and moved the d states' centre up by up to 0.4 eV and the anion's p down by up to 0.6 in the five where those were compared, while another choice of orbitals often changes a share by 10 to 60% of itself."}, "notes": ["Our DFT code projects the states on free atoms' orbitals, made orthogonal by Löwdin's method, and our own script averages over energy, so counts and shares are approximate.", "A shell's centre is the mean energy of the middle 80% of its filled states, over all its element's atoms, and its marks are the means around their 10% and 90% points. Its count includes its share of the bonds, so a formally empty shell has one too.", "What a shell has below the lowest energy that is counted, as in the 2s bands of N, O and F, is left out, so its count can be short.", "Energies are from the valence-band top, and states are counted down to −12 eV, or −17 for Ge 4s. A shell may have gaps between its marks, so its centre is a mean and needn't be a level. Weight in a distant band can pull a mark far out, and the centre too.", "The U lowers the filled states of the shell that it acts on and raises the empty ones, so these figures depend on its size.", "The shares of the highest filled and the lowest empty state are means over any states that are degenerate with them. Those within 0.3 eV can differ, since a flatter band nearby can outweigh that state.", "The rest of the states lies in shells that aren't named, such as most elements' outer s, or in no orbital, as between the atoms. Most metals' empty p shells aren't projected on, so their neighbours' counts and shares take in part of that weight.", "The remaining notes are on the crystal's structure and ground state.", "In our tests on oxides, the gap in r²SCAN with a U missed measured ones by 0.5 eV on average, and was about as often too wide as too narrow.", "r²SCAN+U can choose the wrong magnetic order, or give one to a crystal that really has none."], "caution": "The crystal's structure or ground state is in some doubt; see the notes after the results.", "values": {"filled_shells": {"Mn 3d": {"electrons_per_atom": 4.8, "centre_eV": -4.35, "lower_mark_eV": -6.4, "upper_mark_eV": -1.7}, "Cr 3d": {"electrons_per_atom": 3.9, "centre_eV": -3.13, "lower_mark_eV": -6.0, "upper_mark_eV": -0.6}, "Ge 4s": {"electrons_per_atom": 0.6, "centre_eV": -8.14, "lower_mark_eV": -8.7, "upper_mark_eV": -4.3}, "Ge 4p": {"electrons_per_atom": 0.9, "centre_eV": -5.35, "lower_mark_eV": -6.8, "upper_mark_eV": -2.6}, "O 2p": {"electrons_per_atom": 4.9, "centre_eV": -3.33, "lower_mark_eV": -6.4, "upper_mark_eV": -0.9}}, "shares_within_0.3_eV_of_the_valence_band_top_percent": {"O 2p": 62, "Cr 3d": 32, "Mn 3d": 3, "Ge 4p": 1, "the rest": 2}, "shares_within_0.3_eV_of_the_conduction_band_bottom_percent": {"Cr 3d": 57, "O 2p": 37, "Mn 3d": 2, "Ge 4p": 1, "the rest": 3}, "shares_of_the_highest_filled_state_percent": {"O 2p": 98, "Cr 3d": 1, "Mn 3d": 1}, "shares_of_the_lowest_empty_state_percent": {"Cr 3d": 59, "O 2p": 35, "Mn 3d": 2, "Ge 4p": 1, "the rest": 4}}, "structure": {"cell": {"a": 4.397, "c": 8.702}, "sites": [["Mn", "2a", 0, 0, 0], ["Cr", "2a", 0, 0, 0.332], ["Ge", "2a", 0, 0, 0.6642], ["O", "4c", 0.1956, 0.1956, 0.8307], ["O", "4c", 0.1959, 0.1959, 0.5004], ["O", "4c", 0.1966, 0.1966, 0.1644]], "relaxed_in": "r²SCAN+U (U = 1.7 eV on Mn and 1 eV on Cr)", "starting_structure": "a calculated one from the Alexandria database"}, "ground_state": {"method": "r²SCAN+U", "program": "our DFT code", "energy_above_hull_meV_per_atom": 21, "magnetic_order": "antiferromagnetic"}, "notes_on_the_results": {"notes": ["The remaining notes are on the crystal's structure and ground state.", "The electrons with a U may settle in several states, and this is the lowest that a search found in this cell."]}, "run_times": {"this_property": ["Our DFT code, r²SCAN+U single point with density of states (36 atoms, 5×5×5 k-mesh, 10×10×10 k-mesh for the density of states, spin-polarised): 2.3 min on 16 vCPUs (AMD EPYC)."]}}